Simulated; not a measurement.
{"formula": "SrSnSi3O9", "space_group": "P-6c2", "property": "point defect", "of": {"defect": "Si on Sn's site"}, "method": {"name": "DD-RSH-CAM supercell at one k-point, with the atoms held where r²SCAN left them after a search in PBEsol, and corrected for its size", "program": "VASP 6.6.1, with our DFT code for the band gap and the permittivities, and pydefect 0.10.1 for the correction"}, "notes": ["Charges from +2 to −2 were calculated, in a supercell of 84 atoms whose images lie 9.9 Å apart. There, at one mean-value k-point, away from Γ, VASP relaxed 14 defect structures with PBEsol, and then, with r²SCAN, the best at each charge that the defect held. A relaxation stops, often at its first step in the second functional, once it is predicted to gain under 4 meV more in the first or 8 meV in the second, and that gain is counted. One that runs out of steps may have up to 50 meV left. The size correction (after Kumagai and Oba) uses a static permittivity of 7.2 to 7.6 by axis.", "VASP then ran DD-RSH-CAM on three of the defect's structures and on the perfect cell, with the atoms held. Those are the states that were stable in r²SCAN or might become so, and the hybrid hasn't tested any other charge. The valence-band top is the perfect cell's highest level, moved by r²SCAN's step from its k-point to the true top, and the gap of 8.3 eV is DD-RSH-CAM's by our DFT code. These values leave out spin–orbit coupling, which hardly changes the ground state's gap. DD-RSH-CAM's share of exact exchange falls from 100% at short range to 37% at long range, which is the inverse of the crystal's electronic permittivity, and is half way between at 0.3 Å.", "An electron that might trap itself beside it wasn't sought. Only the nearest neighbours are listed, so longer bonds may be left out.", "In our tests on nine oxides of Zn, Cd or main-group metals, DD-RSH-CAM's gap was always wider than the measured one, by 0.7 eV on average. So this gap may be too wide, and levels may lie nearer one edge or both than is given.", "The remaining notes are on the crystal's structure and ground state.", "The gap in r²SCAN is typically 20 to 30% too narrow, by our tests."], "caution": "Some of these results are doubtful; see the notes after them.", "values": {"host_band_gap_eV": 8.3, "stable_charges": [1, 0], "transition_levels": [{"charges": "+1/0", "above_valence_band_eV": 2.21, "below_conduction_band_eV": 6.09}]}, "structure": {"cell": {"a": 6.614, "c": 9.902}, "sites": [["Sr", "2a", 0, 0, 0], ["Sn", "2c", "1/3", "2/3", 0], ["Si", "6k", 0.4379, 0.0497, 0.25], ["O", "6k", 0.4157, 0.2852, 0.25], ["O", "12l", 0.0873, 0.3969, 0.1135]], "relaxed_in": "r²SCAN", "starting_structure": "a guess, made by putting other elements into another crystal's structure, and relaxing or resizing it with learned potentials"}, "ground_state": {"method": "r²SCAN", "program": "our DFT code", "energy_above_hull_meV_per_atom": 0, "magnetic_order": "none"}, "notes_on_the_results": {"notes": ["As the Fermi level rises through the gap, the defect's charge goes from +1 to 0. (+1/0) lies 2.21 eV above the valence-band top and 6.09 eV below the conduction-band bottom. No negative state was found to be stable in the gap.", "Counting from the valence-band top, the study from r²SCAN's energies, in HSE06's gap of 5.7 eV, has (+1/0) at 1.15 eV. That puts (+1/0) 4.58 eV below HSE06's conduction-band bottom. That study's energy at a charge of +1 isn't plain r²SCAN's, whose self-interaction tends to spread a carrier. The trapped hole's energy is taken from its orbital, as calculated in the same structure without that carrier.", "At a charge of 0, it has 6 O at 1.81 Å, where Sn had 6 O at 2.05 Å. At a charge of +1, with one unpaired electron and 82% of the atoms' spin on one O, it has 6 O at 1.73 to 1.99 Å, where Sn had 6 O at 2.05 Å.", "At a charge of +1, DD-RSH-CAM leaves a force of 1.2 eV/Å, net of any in the perfect cell, on an atom, so that state might gain up to some tenths of an eV by relaxing. With self-interaction taken out, the study in r²SCAN traps a hole 1.15 eV from the valence-band top, at a charge of +1. Methods can differ by half an eV or more on such a carrier, even on one structure."], "on_the_method": {"known_error": "This sort of defect wasn't checked systematically, but donors' levels deeper than 0.1 eV were 0.4 eV from measured ones on average, and anion vacancies' 0.2 eV."}}, "run_times": {"this_property": ["Our DFT code, r²SCAN DFPT permittivity and Born charges with their ground state (28 atoms, 48 k-points, further k-points of its own for the field's response): 17 s on 16 vCPUs (AMD EPYC).", "Our DFT code, RPA@r²SCAN dielectric matrix at one q-point with its ground state (28 atoms, 4 k-points, 1,565 empty bands, 150 eV screening cutoff): 98 s on 16 vCPUs (Intel Xeon).", "Our DFT code, DD-RSH-CAM single point (28 atoms, 18 k-points): 77 s on 16 vCPUs (Intel Xeon).", "Our DFT code, DD-RSH-CAM's screened stand-in single point with band energies (28 atoms, 18 k-points, bands at 1 k-point): 63 s on 16 vCPUs (Intel Xeon).", "Our DFT code, r²SCAN single point (28 atoms, 48 k-points): 28 s on 4 vCPUs (Intel Xeon).", "Our DFT code, HSE06 single point with band energies (28 atoms, 18 k-points, bands at 1 k-point): 35 s on 16 vCPUs (AMD EPYC).", "Our DFT code, r²SCAN single point with band energies (28 atoms, 75 k-points, bands at 4 k-points): 21 s on 4 vCPUs (Intel Xeon).", "Our DFT code, r²SCAN DFPT Γ-point phonons, permittivity and Born charges with their ground state (28 atoms, 48 k-points, further k-points of its own for the field's response): 81 s on 16 vCPUs (AMD EPYC).", "pydefect, finite-size charge corrections, 20 runs: 2 to 5 s each on 4 vCPUs (AMD EPYC), summing to 61 s.", "Its runs, timed or not, include those on the perfect crystal, and the semilocal search for the defect's structures."]}}